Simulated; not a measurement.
{"step": "CH3C(O)2CHC(CH3)O* → acac* + O*", "abbreviations": {"acac": "acetylacetonate, C5H7O2"}, "face": "Ir(211)", "about": "Part of a network of reactions for the thermal atomic layer deposition of Ir on itself. The slab was cut from the crystal at rev-vdW-DF2's lattice (a = 3.859 Å), and is 8.5 Å thick, with its lowest 50% of atoms held. It has (111) terraces three atoms wide, between (100) steps. In rev-vdW-DF2's tests of this slab with Cl, CO and an adatom, a finer k-mesh than the energies' moved an energy of adsorption by up to 0.008 eV (0.4%), a wider cell (where the site was the same) by 0.009 eV (0.5%), and more held layers by 0.02 eV (1.2%), where the percentages are of those energies' mean size.", "method": "Plane-wave PAW DFT in our DFT code. rev-vdW-DF2 made the structures and vibrations, from starts that learned potentials proposed, and r²SCAN+rVV10, optB88-vdW and RPBE are single points on those structures. optB88-vdW is close kin to rev-vdW-DF2, so their agreement shows little, and RPBE has no dispersion, so it binds large fragments too weakly. A star marks what is adsorbed. Each fragment is alone in its cell on a clean face, where a film that grows is crowded and rough. Energies are electronic, with no zero-point energy unless they say so. The slab is Ir72, with its lowest 36 atoms held, in a cell of 1.09 nm² by 27.5 Å, with a dipole correction. Its k-mesh is 2×2 shifted for structures and 3×3 shifted for energies, which are extrapolated from a Gaussian smearing of 0.2 eV. Each energy had a search for lower electronic states. rev-vdW-DF2's also tested for a magnet, and the other methods have spin only where it found one. Wavenumbers are with the slab held still, so by the reduced mass the stretch of a bond to one of its atoms is too low, by up to about half where that atom is much the lighter. Reactants and products are each at their lowest found, and apart, from runs that aren't among those timed here. Atoms count as bonded within 1.22 times the sum of their covalent radii plus 0.1 Å, and hollows of different stacking aren't told apart.", "search": "The learned potential PET-MAD began 18 scans and 40 guesses with the bonds half made, and refined the lowest, which it also tried at 24 other places. Another learned potential climbed from 32 copies of the lowest tops. DFT tried 2 of the lowest paths, and a lower one may exist. Moves between sites and conformers are taken to be faster than the step. One calculator jumped between all these structures, which is the likely cause of any warning on its trajectory's energy.", "known_errors": ["Against 15 barriers of small molecules on Ru, Rh, Ir and NiAl, derived from measurements (three are those of functionals that match molecular beams, one of them RPBE), the mean absolute error was 0.41 eV (46% of the mean size) in rev-vdW-DF2, 0.50 (55%) in r²SCAN+rVV10, 0.35 (39%) in optB88-vdW and 0.16 (18%) in RPBE. On average rev-vdW-DF2 put the 7 from the gas 0.56 eV (77%) too low, the 5 splittings on the surface 0.29 eV (31%) too low and the 3 recombinations 0.28 eV (22%) too high. In rev-vdW-DF2, 29 differences between them of over 0.2 eV (0.87 on average) were 58% off, and 86% had the right sign. So rev-vdW-DF2 missed our pass mark (0.2 eV and 25%, with differences under 50% off and 85% right in sign). RPBE met it. Trends between faces are barely tested. No measured case had a halogen, a precursor or a large ligand, or was on Mo or a silicide.", "A random 162 steps were searched again on PET-MAD alone, about three times as hard and from another seed. In rev-vdW-DF2 its top was over 0.1 eV lower (about 14% of a typical barrier) in 24, and that much higher in 11. Only 10 of the lower ones were converged saddles that lead to the products, and those were at most 0.5 eV lower.", "As a test of the program alone, VASP made r²SCAN+rVV10 single points on the same structures for 1099 steps of smaller fragments without spin. Its barriers differed from our DFT code's by a mean 0.004 eV (0.6% of their mean size), and by at most 0.03."], "outcome": "The top is a saddle that was converged on DFT's forces, with a negative curvature along its mode. DFT relaxations from its two sides gave the structures before and after it. Those could stop at 0.05 eV/Å, so either may be a shelf and no true minimum.", "top_above_the_reactants_eV": {"rev-vdW-DF2": 0.28, "r²SCAN+rVV10": 0.26, "optB88-vdW": 0.27, "RPBE": 0.32, "range": "0.06 eV, 21% of their mean size (0.02 eV without RPBE)"}, "reaction_energy_eV": {"rev-vdW-DF2": -1.18, "r²SCAN+rVV10": -1.24, "optB88-vdW": -1.19, "RPBE": -1.4, "range": "0.22 eV, 18% of their mean size (0.06 eV without RPBE)", "signs": "agree"}, "rates": {"about": "By transition-state theory, at kT/h over the highest in free energy of the top and the two sides, with no tunnelling, diffusion or count of equivalent paths. Where two fragments meet, a constant is per site, and is to be multiplied by both coverages. The adsorbate's atoms vibrate harmonically on a rigid slab, with imaginary modes and those under 50 cm⁻¹ raised to that, which understates the entropy of what is loosely bound.", "°C": [200, 300, 400], "forward": {"rev-vdW-DF2_zero_point_change_to_the_top_eV": -0.03, "rev-vdW-DF2_prefactor_over_the_top_at_300_°C_per_s": "1.7e+13", "log10_rate_constant_per_s": {"rev-vdW-DF2": [10.6, 11.1, 11.4], "r²SCAN+rVV10": [10.8, 11.2, 11.6], "optB88-vdW": [10.6, 11.1, 11.5], "RPBE": [10.1, 10.7, 11.2], "range": [0.7, 0.5, 0.4], "range_without_RPBE": [0.2, 0.1, 0.2]}}, "backward": {"rev-vdW-DF2_zero_point_change_to_the_top_eV": 0.0, "rev-vdW-DF2_prefactor_over_the_top_at_300_°C_per_s": "1.2e+12", "log10_rate_constant_per_s": {"rev-vdW-DF2": [-3.5, -0.7, 1.2], "r²SCAN+rVV10": [-4.0, -1.2, 0.8], "optB88-vdW": [-3.5, -0.8, 1.1], "RPBE": [-6.2, -3.0, -0.8], "range": [2.7, 2.3, 2.0], "range_without_RPBE": [0.5, 0.5, 0.4]}}}, "in_rev-vdW-DF2": {"apart": {"CH3C(O)2CHC(CH3)O*": "C to 1 Ir (×2); O to 1 Ir (×3)", "acac*": "C to 1 Ir (×2); O to 1 Ir (×2)", "O*": "O to 2 Ir"}, "along_the_path": {"before": {"eV_against_the_top_on_the_structures_mesh": -0.08, "parting_C9–O14_Å": 1.52, "bonded": "C to 1 Ir (×2); O to 1 Ir (×2); O to 2 Ir"}, "top": {"eV_against_the_top_on_the_structures_mesh": 0.0, "parting_C9–O14_Å": 1.84, "bonded": "C to 1 Ir (×2); O to 1 Ir (×2); O to 2 Ir"}, "after": {"eV_against_the_top_on_the_structures_mesh": -0.23, "parting_C9–O14_Å": 2.74, "bonded": "C to 1 Ir (×2); O to 1 Ir (×2); O to 2 Ir"}}, "at_the_top": {"bonds_to_the_slab_Å": {"C5–Ir(s)": [2.32], "O6–Ir(s)": [2.01], "C7–Ir(s)": [2.13], "O14–Ir(s)": [1.92, 2.17], "O15–Ir(s)": [2.11]}, "own_bonds_Å": {"C1–C5": 1.5, "C5–O6": 1.35, "C5–C7": 1.45, "C7–C9": 1.51, "C9–C10": 1.5, "C9–O15": 1.3}, "bader_charge_e": -1.15, "bader_charges_e": {"C1": 0.03, "C5": 0.56, "O6": -0.98, "C7": -0.11, "C9": 0.87, "C10": 0.04, "O14": -0.8, "O15": -1.05}, "work_function_eV": {"clean": 5.53, "with_it": 4.75}, "d_band_centre_of_the_bonded_atoms_when_clean_eV": -2.0, "largest_move_of_a_slab_atom_Å": 0.19, "wavenumbers_cm-1": "268i 76 100 130 141 159 194 205 236 271 298 348 357 393 478 504 549 564 587 618 776 862 899 966 981 996 1002 1148 1193 1253 1291 1335 1344 1347 1415 1421 1425 1435 2933 2955 2957 3001 3024 3060 3074", "structure_Å": "C1 0.00 0.00 3.02; H2 0.90 0.48 2.61; H3 0.24 -0.34 4.04; H4 -0.82 0.73 3.05; C5 -0.34 -1.21 2.20; O6 0.71 -2.04 2.02; C7 -1.65 -1.76 1.92; H8 -1.69 -2.86 1.85; C9 -2.99 -1.14 2.20; C10 -3.40 -0.79 3.61; H11 -4.27 -0.12 3.58; H12 -3.69 -1.72 4.13; H13 -2.58 -0.32 4.16; O14 -2.43 0.47 1.49; O15 -3.97 -1.55 1.45; Ir(s) -1.23 -0.70 0.12; Ir(s) 0.87 -2.40 0.05; Ir(s) -3.49 1.22 0.07; Ir(s) -3.75 -1.48 -0.64"}}, "run_times": ["a search for a fragment's poses with the learned potential PET-MAD (87 atoms): 1,041 s on 16 vCPUs (Intel Xeon).", "a search for a step's saddles with the learned potential PET-MAD (87 atoms): 571 s on 16 vCPUs (AMD EPYC).", "rev-vdW-DF2 search for a saddle and its ends in our DFT code, with the learned potential PET-MAD choosing the steps (87 atoms): 725 s on 16 vCPUs (AMD EPYC).", "rev-vdW-DF2 relaxation of a slab in our DFT code (72 atoms): 37 s on 16 vCPUs (AMD EPYC).", "rev-vdW-DF2 single point on a slab in our DFT code, with a search for lower electronic states, 3 runs (72 to 87 atoms): 43 to 546 s each on 16 vCPUs (AMD EPYC).", "r²SCAN+rVV10 single point on a slab in our DFT code, with a search for lower electronic states, 2 runs (72 to 87 atoms): 216 to 302 s each on 16 vCPUs (AMD EPYC).", "optB88-vdW single point on a slab in our DFT code, with a search for lower electronic states, 2 runs (72 to 87 atoms): 76 to 198 s each on 16 vCPUs (AMD EPYC, Intel Xeon).", "RPBE single point on a slab in our DFT code, with a search for lower electronic states, 2 runs (72 to 87 atoms): 52 to 53 s each on 16 vCPUs (AMD EPYC).", "searches for saddles and their ends with a learned potential, and not DFT (87 atoms): 30 s on one shared H100.", "rev-vdW-DF2 force constants of an adsorbate by finite differences in our DFT code, 3 runs (87 atoms): 611 to 913 s each on 16 vCPUs (AMD EPYC, Intel Xeon)."]}